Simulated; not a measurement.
{"formula": "IrS2", "space_group": "Pnma", "property": "elastic stiffness", "method": {"name": "r²SCAN, from the stresses under strains of about 1% with the atoms relaxed, at 0 K", "program": "dft", "known_error": "In our tests of r²SCAN on semiconductors and insulators without moments, the bulk modulus was typically 6% from the measured one (167 crystals), and the shear modulus 4%, mostly too high (57)."}, "notes": ["The constants are the independent ones, in Voigt's notation, with x along a and y in the plane of a and b.", "The first three moduli are a polycrystal's, as Hill's means of Reuss's and Voigt's bounds, and they give the sound speeds and the Debye temperature. The hydrostatic bulk modulus is a single crystal's, in the limit of zero pressure. The minimum conductivity is Cahill's estimate of what vibrations alone would carry in the same solid fully disordered, at high temperature, and isn't the crystal's.", "An elastically stable crystal can still have unstable vibrations.", "The values leave out spin–orbit coupling."], "caution": "The crystal's structure or ground state is in some doubt; see the notes after the results.", "structure": {"cell": {"a": 19.949, "b": 3.58, "c": 5.655}, "sites": [["Ir", "4c", 0.0773, 0.25, 0.0733], ["Ir", "4c", 0.3038, 0.25, 0.0588], ["S", "4c", 0.1237, 0.25, 0.4531], ["S", "4c", 0.2633, 0.25, 0.6792], ["S", "4c", 0.3591, 0.25, 0.4366], ["S", "4c", 0.4914, 0.25, 0.723]], "relaxed_in": "r²SCAN", "starting_structure": "a measured one from the Crystallography Open Database"}, "values": {"bulk_modulus_GPa": 138, "shear_modulus_GPa": 82.0, "young_modulus_GPa": 205, "poisson_ratio": 0.25, "elastically_stable": true, "elastic_constants_GPa": {"C11": 219, "C12": 106, "C13": 66.4, "C22": 285, "C23": 64.0, "C33": 269, "C44": 62.6, "C55": 92.4, "C66": 84.2}, "density_g_per_cm3": 8.43, "hydrostatic_bulk_modulus_GPa": 137, "bulk_modulus_bounds_GPa": [137, 138], "shear_modulus_bounds_GPa": [80.3, 83.6], "universal_anisotropy_index": 0.22, "bulk_over_shear_modulus": 1.68, "young_moduli_along_x_y_z_GPa": [172, 230, 245], "linear_compressibilities_along_x_y_z_per_TPa": [2.89, 1.85, 2.56], "longitudinal_sound_speed_km_per_s": 5.41, "transverse_sound_speed_km_per_s": 3.12, "mean_sound_speed_km_per_s": 3.46, "debye_temperature_K": 402, "minimum_lattice_thermal_conductivity_W_per_m_K": 0.99}, "measured": ["Measured: density 8.43 g/cm³ (orthorhombic).", "Measured: density 8.43 g/cm³ (300 K)."], "ground_state": {"method": "r²SCAN", "program": "dft", "energy_above_hull_meV_per_atom": 0, "magnetic_order": "none"}, "notes_on_the_results": {"notes": ["The remaining notes are on the crystal's structure and ground state.", "Only estimates put some other structures of this formula higher, so one may still be lower. They rest partly on stored DFT results in the DFT code's r²SCAN, and partly on a structure that a learned potential relaxed, and DFT didn't.", "At its size, the gap in r²SCAN is typically 20 to 40% too narrow, by our tests, and can be under half the real one."]}, "run_times": {"this_property": ["r²SCAN relaxation in a fixed cell for the elastic constants, 7 runs (24 atoms, 144 k-points): from 33 s (5 steps) to 89 s (6 steps) on 16 vCPUs (AMD EPYC), summing to 7.2 min.", "r²SCAN single point for the elastic constants (24 atoms, 144 k-points): 15 s on 16 vCPUs (AMD EPYC).", "Together these used 2.0 vCPU-hours."]}}